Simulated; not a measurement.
{"formula": "Y4FeBi", "space_group": "C2/c", "property": "magnetic moments under pressure", "method": {"name": "r²SCAN, from cells of slightly less and more volume with the shape and atoms relaxed, at 0 K", "program": "dft", "known_error": "In our tests of r²SCAN on three strongly magnetic metals, the net moment's fall with pressure was within 12% of the measured one in two of them, but three times too small in YFe₂, and in 29 crystals whose d ln m/d ln V was 1 or more, another meta-GGA found no magnetic order in half, and typically differed by a factor of two in the rest."}, "notes": ["The values leave out spin–orbit coupling.", "The remaining notes are on the crystal's structure and ground state.", "r²SCAN puts the magnetic metals Cr, Fe and Co too low in energy beside many of their compounds, so one that has been made can seem unstable, most of all where that element is among its competing phases.", "r²SCAN can give a metal moments that are too large, or that the real one lacks, and can choose the wrong order."], "structure": {"cell": {"a": 8.998, "b": 13.543, "c": 6.126, "beta": 114.5}, "sites": [["Y", "8f", 0.1092, 0.1722, 0.0697], ["Y", "8f", 0.222, 0.4276, 0.341], ["Fe", "4e", 0, 0.9995, 0.25], ["Bi", "4e", 0, 0.6254, 0.25]], "relaxed_in": "r²SCAN", "starting_structure": "a calculated one from the Alexandria database"}, "values": {"log_moment_slope_with_log_volume": 0.35, "hydrostatic_bulk_modulus_GPa": 43.9}, "ground_state": {"method": "r²SCAN", "program": "dft", "energy_above_hull_meV_per_atom": 91, "magnetic_order": "antiferromagnetic"}, "notes_on_the_results": {"notes": ["With 2% less and more volume (steps of 0.02 in ln V), and the shape and atoms relaxed, in the same magnetic order, the pressure changes by +0.93 and −0.83 GPa, which is a bulk modulus of 43.9 GPa. Each 1% of volume changes a by 0.49%, b by 0.33% and c by 0.40%, and the angles too.", "The integral of the spin density's size, which is 0.95 μB per atom, changes by −0.82% when squeezed and by +0.59% when stretched, so d ln m/d ln V is 0.35."]}, "run_times": {"this_property": ["r²SCAN relaxation in a fixed cell, 9 runs (24 atoms, 144 k-points, spin-polarised): from 3.4 min (3 steps) to 7.0 min (4 steps) on 16 vCPUs (Intel Xeon), summing to 41 min."]}}